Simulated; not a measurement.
{"formula": "PuTaO4", "space_group": "P2/c", "property": "refractive index and optical absorption", "method": {"name": "r²SCAN by independent particles, moved to HSE06's gap, without excitons, local fields, phonons or spin–orbit coupling", "program": "dft", "known_error": "We have no test on magnets, and in our tests on 54 other crystals with direct gaps over 1.2 eV, it missed the refractive index measured below the gap by 3% on average."}, "notes": ["Spin–orbit coupling, which is left out, splits a partly filled f shell, and may change the gap and this spectrum markedly.", "The onsets share the error of HSE06's gap. We have no test on such magnets, and in our tests on four magnetic dioxides of actinides HSE06 missed the measured gap by 0.3 eV on average.", "Coordinates of k are in the reciprocal axes of the conventional cell.", "The remaining notes are on the crystal's structure and ground state.", "A partly filled 5f shell has several states in r²SCAN, and a calculation can end in one that is up to 0.1 eV per atom above the lowest, with another gap and another ranking of the magnetic orders.", "r²SCAN puts the filled 5f levels of plutonium too high and the empty ones too low, so the real gap may be much wider than r²SCAN's, as it was by 1.5 to 2 eV in our tests of three dioxides.", "With spin–orbit coupling a gap in r²SCAN is usually too narrow, so it needn't be nearer the real one than the gap without.", "r²SCAN can choose the wrong magnetic order, or give one to a crystal that really has none."], "caution": "Some of these results are doubtful; see the notes after them.", "structure": {"cell": {"a": 5.242, "b": 5.599, "c": 5.412, "beta": 96.66}, "sites": [["Pu", "2e", 0, 0.2299, 0.25], ["Ta", "2f", 0.5, 0.6842, 0.25], ["O", "4g", 0.2553, 0.0927, 0.6141], ["O", "4g", 0.2775, 0.4361, 0.9998]], "relaxed_in": "r²SCAN", "starting_structure": "a calculated one from the Open Quantum Materials Database"}, "values": {"refractive_index_at_long_wavelengths": 2.12, "electronic_permittivity": 4.48, "refractive_index_at_589_nm": 2.17, "refractive_index_at_589_nm_by_polarisation": {"at 14° from c": 2.09, "along b": 2.16, "at 21° from a": 2.27}, "birefringence_at_long_wavelengths": 0.154, "birefringence_at_589_nm": 0.182, "abbe_number": 24, "onset_of_direct_absorption_at_1_per_μm_eV": 3.16, "onset_above_band_gap_eV": 0.06, "onset_of_direct_absorption_at_10_per_μm_eV": 3.96, "direct_absorption_at_589_nm_per_μm": 0, "efficiency_of_an_ideal_solar_cell_0.5_μm_thick_by_direct_absorption_percent": 2.8}, "ground_state": {"method": "r²SCAN", "program": "dft", "energy_above_hull_meV_per_atom": 5, "magnetic_order": "antiferromagnetic"}, "notes_on_the_results": {"notes": ["Every transition is moved up by 2.29 eV, which makes the least direct gap 3.14 eV, as in HSE06. The band gap in HSE06 is 3.11 eV, and without phonons nothing is absorbed between the two.", "The transition across r²SCAN's least direct gap, at a point near k = (0, 0, 0.2), is forbidden or nearly so: its Kane energy 2|p|²/m is under 0.01 eV. No transition at that point up to 3.0 eV higher has a mean Kane energy of 1 eV.", "The polarisations' onsets lie close together: their spread, from where one reaches 1 per μm to where all do, is 0.06 eV.", "Up to 10 eV, the mean ε₂, smoothed by 0.1 eV, has peaks of 0.45 at 3.4 eV, 2.1 at 5.1 eV and 5.5 at 8.8 eV.", "Sunlight (AM1.5G) offers 1.3 mA/cm² above the band gap of 3.11 eV, of which a film 500 nm thick on a mirror, with no reflection at its front, absorbs 1.1. With only the radiative loss of a perfect absorber with that gap, a film's efficiency would be 2.8%. That is as uncertain as the absorption near the edge.", "The shift exceeds the gap that it corrects, so the strength of the absorption near the edge is uncertain. Where that absorption is strong, the index is uncertain too, even at long wavelengths. In a magnet one shift for all transitions is crude, and those within an ion's own shell, which colour many such crystals, are missing. With Pu, spin–orbit coupling could lower the edge by anything from almost nothing to about 1.2 eV, and no value from this spectrum is corrected for that. If p, d or f levels of Pu form a band edge, spin–orbit coupling mixes them, which can brighten a weak or forbidden transition, though not one that parity forbids. r²SCAN misplaces the f levels of Pu, so the transitions from or to them are unreliable.", "The remaining notes are on the crystal's structure and ground state.", "The crystal lies 5 meV per atom above another structure of this formula, one built by analogy with a form of CeTaO₄, in space group P2_1/c.", "The ground state's moments on plutonium are the spins alone, without the orbital moments that spin–orbit coupling brings. The real moments on plutonium, and their order, may be quite different, or they may vanish."]}, "run_times": {"this_property": ["HSE06 single point with band energies, 2 runs (12 atoms, 54 k-points, bands at 9 k-points, spin-polarised): 5.7 to 8.0 min each on 16 vCPUs (Intel Xeon).", "PBEsol+U single point, 3 runs (12 atoms, 3×3×3 k-mesh, spin-polarised): 13 to 39 s each on 4 vCPUs (Intel Xeon), summing to 83 s.", "PBEsol+U search for the lowest filling of the orbitals (12 atoms, 3×3×3 k-mesh, spin-polarised, light settings): 84 s on 4 vCPUs (Intel Xeon).", "r²SCAN single point with independent-particle optics, 2 runs (12 atoms, 224 k-points, spin-polarised): 77 s (1 k-point for the optics, 50 empty bands) and 7.6 min (70 empty bands, k·p interpolation between the k-points) on 16 vCPUs (Intel Xeon).", "Together these used 6.2 vCPU-hours."]}}